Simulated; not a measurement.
{"formula": "ZnTaO3", "space_group": "P-1", "property": "spin–orbit splittings at the band edges", "method": {"name": "r²SCAN with spin–orbit coupling", "program": "dft", "known_error": "In our tests on 11 semiconductors with no atom heavier than tellurium, r²SCAN's split-off energies were typically 5% under the measured ones (in Carrier and Wei, arXiv:cond-mat/0403409), while its gaps are usually too narrow, and its spin splittings have had only one test against measurement (Sakano et al., arXiv:1205.3005)."}, "notes": ["The bands, and so the gap, were made self-consistent with spin–orbit coupling, with no atom moved.", "The crystal has an inversion, which with time reversal keeps every level twofold, so no band's spins are split.", "Coordinates of k are in the reciprocal axes of the conventional cell.", "The remaining notes are on the crystal's structure and ground state.", "The gap of an oxide of Zn, Cd, In or tetravalent Sn in r²SCAN is often half the real one."], "structure": {"cell": {"a": 3.841, "b": 3.895, "c": 9.362, "alpha": 89.49, "beta": 78.11, "gamma": 87.16}, "sites": [["Zn", "2i", 0.223, 0.2854, 0.0046], ["Ta", "2i", 0.3246, 0.9655, 0.3519], ["O", "2i", 0.2027, 0.0055, 0.5926], ["O", "2i", 0.3285, 0.4876, 0.3537], ["O", "2i", 0.4244, 0.9919, 0.1449]], "relaxed_in": "r²SCAN", "starting_structure": "a calculated one from the Alexandria database"}, "values": {"r²SCAN_gap_without_the_coupling_eV": 2.1, "r²SCAN_gap_with_the_coupling_eV": 2.09, "valence_top_at": "zone-boundary point k = (0, 0.5, −0.5)", "conduction_bottom_at": "Γ", "valence_spin_splitting_meV": 0, "valence_spin_splitting_coefficient_α_eV_Å": 0, "conduction_spin_splitting_meV": 0, "conduction_spin_splitting_coefficient_α_eV_Å": 0}, "ground_state": {"method": "r²SCAN", "program": "dft", "energy_above_hull_meV_per_atom": 122, "magnetic_order": "none"}, "notes_on_the_results": {"notes": ["Without the coupling, neither edge is a threefold level that lies clear of the other bands, so no split-off energy is given."]}, "run_times": {"this_property": ["r²SCAN+SOC single point with band energies (10 atoms, 72 k-points, with a search for the band edges over many further k-points): 16 s on 16 vCPUs (AMD EPYC)."]}}